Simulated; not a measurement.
{"formula": "In2AlSb3", "space_group": "I-4m2", "property": "dielectric response", "method": {"name": "r²SCAN perturbation theory for the field, and r²SCAN+rVV10 finite displacements for the vibrations, at 0 K", "program": "dft", "known_error": "In our tests against measurements, in r²SCAN, electronic permittivities of main-group and closed-shell compounds were typically 4% too high (65 crystals), and static ones under 20 were 4% off (85, mostly measured at room temperature)."}, "notes": ["In our tests on crystals that have gaps under 1.5 eV and no Pb or Bi, the electronic permittivity was up to 40% off.", "The indices and the reflectance, at normal incidence, hold well below the gap and above the vibrations, and the polarisability is by Clausius and Mossotti's relation. A single permittivity is a mean over directions, and the single index and the reflectance follow from the mean electronic permittivity. The principal indices are listed lowest first, and the birefringence is their spread.", "Tensors have x along a and y in the plane of a and b, and a Born tensor is that of the atom at its site's listed position, with a row for each direction of the field. An element's sites are numbered in the structure's order.", "The listed frequencies are harmonic, at Γ and transverse, with each degenerate set given once. Stability away from Γ wasn't calculated.", "The static permittivity is for a cell that keeps its shape, so it leaves out any part from a piezoelectric strain.", "The values leave out spin–orbit coupling.", "The remaining notes are on the crystal's structure and ground state.", "Without spin–orbit coupling, a narrow gap in r²SCAN+rVV10 of a compound of Sb, Te, Hg or Tl can be too wide as well as too narrow.", "With spin–orbit coupling a gap in r²SCAN+rVV10 is usually too narrow, so it needn't be nearer the real one than the gap without."], "caution": "Some of these results are doubtful; see the notes after them.", "values": {"static_permittivity": 14.6, "electronic_permittivity": 12.8, "ionic_permittivity": 1.78, "refractive_index": 3.58, "principal_refractive_indices": [3.572, 3.591, 3.591], "birefringence": 0.019, "reflectance_below_the_gap": 0.318, "electronic_polarisability_Å3_per_formula_unit": 37.4, "static_permittivity_tensor": [[14.7, 0, 0], [0, 14.7, 0], [0, 0, 14.4]], "electronic_permittivity_tensor": [[12.9, 0, 0], [0, 12.9, 0], [0, 0, 12.8]], "born_charges_e": [{"site": "In", "mean": 2.22, "tensor": [[2.12, 0, 0], [0, 2.25, 0], [0, 0, 2.28]]}, {"site": "Al", "mean": 1.88, "tensor": [[1.98, 0, 0], [0, 1.98, 0], [0, 0, 1.7]]}, {"site": "Sb1", "mean": -2.1, "tensor": [[-2.07, 0, 0], [0, -2.07, 0], [0, 0, -2.15]]}, {"site": "Sb2", "mean": -2.11, "tensor": [[-2.29, 0, 0], [0, -1.98, 0], [0, 0, -2.05]]}], "infrared_active_frequencies_cm-1": [40, 56, 125, 174, 179, 184, 292, 312], "permittivity_that_each_adds": [0.0, 0.14, 0.04, 0.06, 0.61, 0.4, 0.41, 0.12], "other_optical_frequencies_cm-1": [111, 179], "highest_polar_longitudinal_frequency_cm-1": 316}, "structure": {"cell": {"a": 4.519, "c": 19.214}, "sites": [["In", "4e", 0, 0, 0.3365], ["Al", "2a", 0, 0, 0], ["Sb", "2c", 0, 0.5, 0.25], ["Sb", "4f", 0, 0.5, 0.5762]], "relaxed_in": "r²SCAN+rVV10", "starting_structure": "a calculated one, made by putting other elements into a structure from the Materials Project or the Crystallography Open Database and relaxing it with the learned potential PET-OMat"}, "ground_state": {"method": "r²SCAN+rVV10", "program": "dft", "energy_above_hull_meV_per_atom": 8, "magnetic_order": "none"}, "notes_on_the_results": {"notes": ["The least direct gap is only 0.69 eV in r²SCAN, whose gaps are usually too narrow, so the electronic permittivity and the figures that follow from it may be too large. In our tests r²SCAN's ε∞ was 7% above measurement in GaAs, but 29% in Cu₂O, whose band edge has d states.", "Of the 1.78 that the ions add to the mean permittivity, 0.61 comes from the vibration at 179 cm⁻¹ (kinetic energy 51% Sb and 48% In), 0.41 from that at 292 cm⁻¹ (82% Al and 18% Sb) and 0.40 from that at 184 cm⁻¹ (53% In and 47% Sb). The lowest vibration that adds 0.1 or more is at 56 cm⁻¹ (71% Sb, 16% In and 13% Al), and adds 0.14. The polar vibrations' mean frequency, weighted by what each adds and taken over inverse squares, is 143 cm⁻¹.", "The lowest optical vibration's kinetic energy is 54% In and 45% Sb, and the highest one's 91% Al."]}, "run_times": {"this_property": ["r²SCAN+rVV10 finite-difference Γ-point phonons with their ground state (6 atoms, 243 k-points): 50 s on 16 vCPUs (AMD EPYC).", "r²SCAN DFPT permittivity and Born charges with their ground state (6 atoms, 243 k-points, 243-point k-mesh for the density and further k-points of its own for the field's response): 36 s on 16 vCPUs (AMD EPYC).", "Together these used 23 vCPU-minutes."]}}